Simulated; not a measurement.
{"formula": "Ti4AuSbN2", "space_group": "P-6m2", "property": "optical response and colour of a metal", "method": {"name": "r²SCAN", "program": "dft", "known_error": "In our tests on 21 metals, its reflectance near 633 nm missed the measured one by 4 percentage points in the median, but by 19 to 28 in copper, TiN and AuAl₂, and in an earlier test by 38 in VN."}, "notes": ["The spectrum is that of independent particles, without local fields or spin–orbit coupling. The free electrons' damping isn't calculated, but taken as 0.1 eV. The transitions between bands are smeared by 0.1 eV, and their lifetimes, which would smooth peaks and dips, are left out.", "A reflectance is a flat surface's at normal incidence, and the colour is that of its mirror reflection in daylight. They and ε are means over polarisations. The film is free-standing and has that mean ε, and the sunlight is AM1.5G. The sphere is far smaller than the wavelength, and a value for a range is a mean over photon energy.", "These are the figures of the magnetic order that is given, and can change much with that order. The plasma energy and colour can be far off if the moments are false.", "The lowest plasmon is taken as the first energy at which ε₁ rises through zero with an ε₂ under 2, or under 5 if that zero is sharp. The strongest peak of energy loss can lie far higher. Over 8 eV ε₁ often grazes zero, so the plasmon can be many eV wide, and another zero could have counted. Its energy hasn't been tested against measurement."], "caution": "The crystal's structure or ground state is in some doubt; see the notes after the results.", "values": {"unscreened_plasma_energy_of_free_electrons_eV": 3.85, "least_unscreened_plasma_energy_over_polarisations_eV": 2.15, "polarisation_of_plasmon_and_onset": "across c", "lowest_plasmon_eV": 15.14, "interband_onset_eV": null, "reflectance_percent": {"450 nm": 54, "550 nm": 60, "633 nm": 58, "650 nm": 58}, "permittivity_at_633_nm": {"ε1": -0.51, "ε2": 25}, "interband_ε2": {"0.5 eV": 74, "0.75 eV": 57, "1 eV": 49, "1.25 eV": 28, "1.5 eV": 28, "2 eV": 25, "3 eV": 10, "5 eV": 11}, "plasmonic_quality_−ε1/ε2_at_633_nm": 0.02, "colour_CIELAB": {"L*": 82, "a*": -3, "b*": 5, "C*": 6}, "sunlight_absorbed_by_an_opaque_piece_percent": 39, "daylight_through_a_10_nm_film_percent": 20, "width_of_hyperbolic_range_eV": 0.0, "absorption_of_a_small_sphere_in_water_um2_per_um3": {"400 to 700 nm": 17, "700 to 1350 nm": 4.7}, "mean_interband_ε2_from_800_to_2500_nm": 46}, "structure": {"cell": {"a": 3.132, "c": 13.103}, "sites": [["Ti", "2g", 0, 0, 0.3317], ["Ti", "2h", "1/3", "2/3", 0.1668], ["Au", "1a", 0, 0, 0], ["Sb", "1d", "1/3", "2/3", 0.5], ["N", "2i", "2/3", "1/3", 0.248]], "relaxed_in": "r²SCAN", "starting_structure": "a calculated one from the Open Quantum Materials Database"}, "ground_state": {"method": "r²SCAN", "program": "dft", "energy_above_hull_meV_per_atom": 121, "magnetic_order": "ferromagnetic", "kind_of_order_is_decided_in_this_method": false}, "notes_on_the_results": {"notes": ["The free electrons' plasma energy is 3.85 eV (4.5 across c and 2.2 along c). The plasmon is given for light polarised across c, where the crystal conducts best. That polarisation's ε₁ first rises through zero at 1.49 eV, but with an ε₂ of 25 that is too damped to count as a plasmon. The lowest zero that is sharp, or has little loss, is the plasmon at 15.14 eV.", "Up to 8 eV, the mean ε₂ of the transitions between bands has a local peak of 12 at 4.8 eV. For light polarised across c, the ε₂ of the transitions between bands is already over 1 at 0.3 eV, the lowest energy that is looked at, so no onset is given. A clear window, in which it stays under 1 just above the plasmon, is looked for only where the plasmon lies under 5 eV.", "At 633 nm, by axis, ε is 1.5 + 28i across c and −4.6 + 18i along c.", "Between 0.5 and 5 eV, a small sphere of it in water absorbs with its most prominent peak at 3.68 eV, where its cross-section for each volume is 38 μm² per μm³ and ε is −0.93 + 7.8i for the polarisation that absorbs most. By 5 eV that cross-section has risen further, to 47. The sphere's plasmon needs ε₁ near −3.5 and a small ε₂.", "From 0.3 eV, the lowest energy that is looked at, to 0.96 eV, ε₁ is negative for one polarisation and positive for another, and that is the widest of several such stretches. But to count as hyperbolic it has to be larger in size than ε₂ in both, and no such range is 0.05 eV wide. Within that stretch it comes nearest at 0.36 eV, where ε is −92 + 104i across c and 40 + 46i along c.", "The remaining notes are on the crystal's structure and ground state.", "The magnetic order is undecided, since the lowest states are too close to rank with confidence. DFT often gives a metal weak moments that the real one lacks, so this one's may not be real."]}, "run_times": {"this_property": ["r²SCAN single point with independent-particle optics (8 atoms, 1,024 k-points, 102 bands, k·p interpolation between the k-points, spin-polarised): 3.5 min on 4 vCPUs (AMD EPYC)."]}}